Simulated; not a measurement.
{"formula": "BaPd3As", "space_group": "P4/nmm", "property": "relaxed structure and formation energy", "method": {"name": "r²SCAN", "program": "dft", "known_error": "On compounds other than oxides and halides in our tests, it missed measured formation enthalpies by 0.06 eV per atom and volumes by 1.6% on average. Its competing phases and elements may have used any of our builds. Put on one zero, their energies agreed within 0.13 meV per atom in nine of ten, but about one magnetic run in fifty ended in another state."}, "notes": ["A learned potential took the relaxation's first steps, and DFT finished it. No distortion of lower symmetry was looked for, except any that an order of spins or orbitals brings, so the crystal may be unstable against one.", "The hull is built from a list of measured and predicted phases of these elements, in the same method. Most of those were relaxed by a learned potential and then loosely by DFT, which in a few left the potential's cell as it was.", "In our tests the cohesive energies of 22 transition metals missed by 0.4 eV per atom on average, and a compound carries its elements' errors in proportion.", "The states at the Fermi level are averaged over about 0.1 eV.", "A label such as Pd1 counts that element's sites, in the structure's order.", "The formation energy is relative to bcc Ba, fcc Pd (ferromagnetic in r²SCAN, unlike the real metal; the moments lower that metal by about 10 meV per Pd atom) and black As (not its usual form)."], "values": {"formation_energy_eV_per_atom": -0.738, "energy_above_hull_meV_per_atom": 30, "cohesive_energy_eV_per_atom": 4.18, "band_gap_eV": 0.0, "states_at_fermi_level_per_eV_per_atom": 0.53, "unenhanced_sommerfeld_coefficient_mJ_per_K2_per_mol_of_atoms": 1.26, "density_g_per_cm3": 8.5, "volume_Å3_per_atom": 20.77, "magnetic_order": "none", "dimensions_of_bonding": 3, "is_polar": false, "nearest_neighbours_Å": {"Pd–As": 2.46, "Ba–Pd": 3.23}, "neighbours": {"Ba": "12 Pd (4 at 3.23 and 8 at 3.48 Å) and 4 As at 3.45 Å [BaAs₄ tetrahedron, angles 101 to 128°]", "Pd1": "1 As at 2.46 Å, 4 Pd at 2.82 Å and 4 Ba at 3.23 Å [1 more As at 2.95 Å]", "Pd2": "2 As at 2.49 Å (180° apart), 6 Pd (2 at 2.82 and 4 at 3.10 Å) and 4 Ba at 3.48 Å", "As": "5 Pd (1 at 2.46 and 4 at 2.49 Å) and 4 Ba at 3.45 Å"}, "lowest_mixture_of_other_formulas": [{"formula": "BaPd5As2", "space_group": "Immm", "share_of_atoms": 0.533, "formation_energy_eV_per_atom": -0.615, "structure_is_from": "OQMD"}, {"formula": "BaPd3", "space_group": "R-3m", "share_of_atoms": 0.267, "formation_energy_eV_per_atom": -0.511, "structure_is_from": "OQMD"}, {"formula": "BaPdAs", "space_group": "P-6m2", "share_of_atoms": 0.2, "formation_energy_eV_per_atom": -1.069, "structure_is_from": "the Materials Project"}], "energy_above_that_mixture_meV_per_atom": -60}, "structure": {"origin_choice": 2, "cell": {"a": 6.196, "c": 5.412}, "sites": [["Ba", "2a", 0.75, 0.25, 0], ["Pd", "2c", 0.25, 0.25, 0.172], ["Pd", "4e", 0, 0, 0.5], ["As", "2c", 0.25, 0.25, 0.718]], "relaxed_in": "r²SCAN", "before_relaxation": {"source": "a calculated one, made by putting other elements into a structure from the Materials Project or the Crystallography Open Database and relaxing it with the learned potential PET-OMat", "space_group": "P4/nmm", "origin_choice": 2, "cell": {"a": 6.325, "c": 5.36}, "sites": [["Ba", "2a", 0.75, 0.25, 0], ["Pd", "2c", 0.25, 0.25, 0.1763], ["Pd", "4e", 0, 0, 0.5], ["As", "2c", 0.25, 0.25, 0.7165]]}}, "notes_on_the_results": {"notes": ["Through its 4 As, Ba shares edges with 4 Ba, and corners with 4 Ba (Ba–As–Ba 128°). That count leaves out Pd.", "The crystal lies 30 meV per atom above another structure of this formula, one built by analogy with a form of BaPd₃P, in space group I4_1md. That structure has a formation energy of −0.769 eV per atom and 21.0 Å³ per atom, and is listed with 40 atoms in its primitive cell. On its own mesh of k-points, that structure's gap is zero in r²SCAN.", "No lower state came from starting with parallel or opposed spins."]}, "run_times": {"relaxation_and_ground_state": ["r²SCAN single point, 11 runs: from 10 s (10 atoms, 144 k-points, light settings) to 35 s (20 atoms, 72 k-points, spin-polarised, light settings) on 4 vCPUs (AMD EPYC), summing to 3.6 min.", "r²SCAN single point (10 atoms, 144 k-points, spin-polarised, light settings): 12 s on 16 vCPUs (AMD EPYC).", "r²SCAN relaxation (10 atoms, 180 k-points, 7 steps): 29 s on 4 vCPUs (AMD EPYC).", "r²SCAN single point with band energies (10 atoms, 250 k-points, bands at 123 k-points): 13 s on 16 vCPUs (AMD EPYC).", "Together these used 23 vCPU-minutes."]}}